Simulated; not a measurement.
{"material": "amorphous SiO₂/largely crystalline HfO₂ with an oxide layer of 50% Ca and 50% La, at 3.6×10¹⁴ cations/cm²", "family": "thinner and thicker dipole layers between amorphous silica and largely crystalline hafnia", "design": {"dopant": "Ca", "codopant": "La", "share": 50, "cations": 4}, "added_cations_1e14_per_cm2": {"Ca": 1.81, "La": 1.81}, "method": "Learned potentials made this structure. NEP89 quenched the two films, and PET-MAD relaxed them, and then, with every mass set to 25 u, melted the middle of the stack at 5000 K, held it at 3200 K for 4.5 ps, cooled it to 1400 K in 9 ps and then to 100 K, and relaxed it. r²SCAN at 500 eV (PAW, Γ point, dipole correction) then relaxed it for up to 12 steps, towards 0.12 eV/Å. Atoms tagged 0 stayed where the potentials put them, and those tagged 2 moved as one body. The undoped stacks' and crystalline oxides' values were calculated beforehand in the DFT code, with the same PAW files. A threshold shift is the vacuum step of a blank, which is the same stack with a layer of HfO₂, less this stack's. The blank's layer has as many cations as this one. What HSE06 adds to the blank is taken from a blank with eight. No cell was tested for whether bonds still join the silica to the hafnia.", "check_against_measurements": "At this dose the method failed its check. With La, Al and Y, mean shifts from the blank were 0.165 V off, where predicting no shift gives 0.166, though the three came out in the measured order. From the stack with no layer, which wasn't the check's zero, they were 0.05 V off. The measured values were interpolated or scaled from other doses, and the other elements and quantities are unchecked at this one. No measured shift was compared for Ca. Measured with La alone, in other stacks: −55 mV for each 10¹⁴/cm² (Suarez-Segovia et al., IEEE Electron Device Letters), and −0.35 V from a cap of unknown dose (Sato et al., VLSI Symposium 2008).", "limits": "There is no silicon channel, gate metal or fixed charge, and the layer was put at the interface by hand. The potentials have no explicit long-range electrostatics. PET-MAD's energies favour large dipoles more than r²SCAN's do, so it probably exaggerates differences between layers. The slab's free faces can set its gap. The melt's height is fixed by an assumed volume for each oxide, which the added thickness mostly repeats.", "note": "This is one small glass. Its step scatters from glass to glass by 0.6 to 1.2 V, depending on the layer, so only the mean of many is a prediction. A state's shares are as the DFT code divides it among the atoms, and another division would give other shares.", "zero_of_the_shifts": "The blank only adds HfO₂ to HfO₂, which should shift nothing, yet its vacuum step lies 0.21 ± 0.05 V from that of the stack with no layer, for an unknown cause. So the zero of these shifts is unsure by about that much, and those from the blank were mostly more negative than the measured ones.", "threshold_shift_of_all_cells_V": {"mean": -0.35, "standard_error": 0.078, "cells": 127, "mean_from_the_stack_with_no_layer": -0.136}, "r2SCAN": {"vacuum_step_hafnia_less_silica_eV": -0.604, "slab_gap_eV": 4.4, "highest_filled_state_shares": {"O": 0.95, "Si": 0.0, "Hf": 0.05, "Ca": 0.0, "La": 0.0}, "lowest_empty_state_shares": {"O": 0.11, "Si": 0.02, "Hf": 0.03, "Ca": 0.0, "La": 0.84}, "threshold_shift_V": -0.073, "largest_force_left_eV_per_angstrom": 0.054, "dopants": {"Ca": {"effective_coordination_number": 4.39, "oxygen_bond_angstrom": 2.311, "share_of_its_oxygens_on_Si": 0.5, "share_of_its_oxygens_on_Hf": 0.5}, "La": {"effective_coordination_number": 3.96, "oxygen_bond_angstrom": 2.341, "share_of_its_oxygens_on_Si": 0.67, "share_of_its_oxygens_on_Hf": 0.44}}, "Si_O_Si_bridges": 42, "oxygens_on_one_Si": 12, "O_O_bonds": 0}, "structure_from_the_learned_potentials": {"cell_angstrom": [10.5, 10.5, 28.0], "elements": "O Si O Si O O O O O O Si O Si O O O O Si O Si O O O Si O O Si O O O O Si Si Si O O Si O Si O O O O O O O Si Si Si O Si O Si Si O Si O O O O Si O Si Si O O O O O O Si O O Hf O O O O O O O Hf O O Hf O O Hf Hf Hf Hf O O O O O Hf O O O O O Hf O Hf Hf Hf O Hf O Hf Hf O O O Hf O Hf Hf O O O O Hf O O O O O O Hf O O Hf O O Hf O O Hf Hf O O O O O Ca O O Ca La La O", "tags": "100011000101101101011011100110011111000111001110001001111000010000000100112112122211122211122211212112212121122112112112212212222112221121122211111111111", "positions_angstrom": [[0.868, 3.838, 9.649], [8.499, 0.38, 6.588], [6.005, 5.307, 8.181], [9.253, 5.872, 7.123], [9.79, 0.42, 11.638], [6.919, 3.737, 10.056], [2.183, 1.842, 8.369], [8.112, 10.235, 8.031], [0.698, 2.908, 6.449], [6.486, 8.874, 9.344], [9.8, 2.844, 7.296], [10.273, 5.981, 10.609], [1.034, 2.254, 9.409], [5.594, 0.103, 7.562], [5.476, 3.107, 14.814], [9.885, 8.941, 13.345], [1.512, 9.627, 8.038], [6.788, 8.346, 10.836], [10.091, 1.973, 8.632], [9.205, 7.061, 10.018], [4.246, 3.758, 9.901], [7.318, 10.379, 5.576], [6.541, 0.888, 9.99], [3.75, 4.671, 11.179], [7.664, 9.345, 11.793], [7.854, 5.862, 6.291], [1.434, 7.113, 6.274], [3.48, 10.119, 16.181], [2.951, 8.301, 10.019], [1.994, 0.681, 6.009], [9.397, 4.352, 7.662], [3.438, 7.046, 14.213], [0.782, 0.91, 12.2], [5.894, 3.759, 13.357], [4.298, 6.118, 10.75], [3.171, 7.443, 12.64], [5.011, 2.874, 6.373], [5.503, 6.865, 6.073], [4.252, 7.87, 6.081], [7.69, 6.986, 10.669], [5.293, 8.361, 11.491], [1.421, 1.593, 10.838], [9.069, 6.907, 8.387], [4.816, 9.271, 5.365], [9.786, 8.486, 10.578], [2.156, 4.818, 11.532], [10.334, 3.427, 13.658], [2.5, 8.381, 8.429], [2.096, 2.129, 6.765], [8.59, 2.023, 6.566], [3.877, 7.613, 11.203], [5.71, 4.23, 5.792], [5.738, 3.947, 9.057], [0.614, 4.679, 11.007], [2.54, 4.696, 17.062], [9.308, 9.335, 11.918], [10.118, 3.833, 12.029], [1.685, 7.072, 7.894], [0.053, 6.23, 6.155], [9.991, 10.393, 6.282], [1.025, 9.971, 6.508], [9.027, 3.266, 14.598], [6.66, 10.376, 8.744], [6.28, 5.552, 6.58], [3.852, 8.416, 7.548], [5.303, 1.534, 5.491], [3.381, 3.003, 6.339], [5.571, 2.79, 7.918], [1.128, 8.597, 5.679], [0.488, 1.939, 13.444], [5.718, 0.02, 5.939], [2.946, 6.941, 5.588], [7.99, 10.489, 18.844], [8.022, 9.159, 16.945], [6.366, 9.201, 20.815], [1.742, 10.333, 12.828], [3.342, 5.467, 14.674], [6.364, 3.954, 20.816], [3.162, 2.262, 15.773], [8.116, 3.628, 22.627], [8.116, 8.879, 22.628], [4.614, 5.068, 21.11], [1.09, 5.219, 19.136], [7.734, 8.032, 15.34], [4.214, 3.97, 16.238], [9.865, 9.202, 20.812], [1.122, 1.186, 22.575], [8.114, 10.317, 21.102], [6.488, 6.516, 15.198], [6.363, 1.36, 18.436], [8.886, 3.688, 16.559], [9.868, 1.228, 20.621], [4.616, 1.186, 22.574], [2.862, 3.955, 20.817], [1.25, 7.02, 17.398], [6.337, 7.936, 17.684], [4.616, 10.316, 21.103], [4.684, 0.049, 18.898], [1.113, 3.626, 22.635], [10.104, 5.27, 16.666], [2.012, 7.55, 14.89], [6.365, 6.478, 20.625], [2.864, 7.732, 22.206], [8.209, 5.292, 18.975], [2.864, 2.479, 22.202], [4.652, 1.051, 15.335], [9.865, 2.482, 22.203], [0.778, 4.544, 14.273], [1.41, 5.734, 15.754], [1.111, 8.879, 22.629], [1.115, 5.066, 21.109], [10.007, 6.326, 18.434], [4.642, 5.233, 19.016], [2.868, 1.232, 20.614], [9.616, 10.364, 16.58], [2.798, 6.155, 18.558], [4.611, 3.626, 22.63], [6.406, 6.004, 18.314], [4.659, 9.151, 17.477], [9.868, 3.951, 20.816], [8.108, 1.189, 22.572], [6.203, 0.127, 16.676], [1.121, 6.438, 22.578], [1.114, 10.318, 21.101], [7.47, 5.257, 16.547], [2.87, 6.482, 20.622], [2.864, 9.206, 20.82], [9.865, 6.478, 20.625], [8.117, 6.438, 22.58], [3.571, 7.925, 18.391], [9.838, 0.996, 18.311], [6.363, 1.228, 20.616], [4.616, 8.876, 22.628], [6.366, 7.73, 22.207], [5.148, 5.76, 16.629], [1.042, 0.223, 18.9], [9.865, 7.734, 22.204], [6.642, 2.586, 12.544], [4.988, 2.618, 17.613], [6.363, 2.481, 22.2], [8.117, 5.068, 21.107], [4.615, 6.435, 22.584], [4.66, 0.601, 13.477], [7.896, 2.443, 17.825], [4.461, 3.902, 12.444], [9.069, 7.966, 18.034], [2.738, 1.54, 18.266], [6.482, 5.236, 13.644], [4.818, 7.673, 14.774], [8.201, 2.297, 10.928], [0.923, 9.649, 14.887], [4.844, 1.407, 11.502], [10.442, 2.592, 17.363]]}, "structure_after_r2SCAN": {"cell_angstrom": [10.5, 10.5, 28.0], "elements": "O Si O Si O O O O O O Si O Si O O O O Si O Si O O O Si O O Si O O O O Si Si Si O O Si O Si O O O O O O O Si Si Si O Si O Si Si O Si O O O O Si O Si Si O O O O O O Si O O Hf O O O O O O O Hf O O Hf O O Hf Hf Hf Hf O O O O O Hf O O O O O Hf O Hf Hf Hf O Hf O Hf Hf O O O Hf O Hf Hf O O O O Hf O O O O O O Hf O O Hf O O Hf O O Hf Hf O O O O O Ca O O Ca La La O", "tags": "100011000101101101011011100110011111000111001110001001111000010000000100112112122211122211122211212112212121122112112112212212222112221121122211111111111", "positions_angstrom": [[0.899, 3.896, 9.501], [8.499, 0.38, 6.588], [6.005, 5.307, 8.181], [9.253, 5.872, 7.123], [9.775, 0.446, 11.502], [6.929, 3.767, 10.035], [2.183, 1.842, 8.369], [8.112, 10.235, 8.031], [0.698, 2.908, 6.449], [6.435, 8.873, 9.321], [9.8, 2.844, 7.296], [10.253, 6.01, 10.584], [1.026, 2.296, 9.381], [5.594, 0.103, 7.562], [5.372, 3.124, 14.685], [9.785, 8.998, 13.268], [1.512, 9.627, 8.038], [6.767, 8.348, 10.807], [10.091, 1.973, 8.632], [9.184, 7.079, 10.005], [4.216, 3.801, 9.833], [7.318, 10.379, 5.576], [6.512, 0.906, 9.95], [3.647, 4.668, 11.114], [7.636, 9.405, 11.689], [7.854, 5.862, 6.291], [1.434, 7.113, 6.274], [3.036, 10.313, 15.953], [2.963, 8.372, 9.996], [1.994, 0.681, 6.009], [9.397, 4.352, 7.662], [3.118, 7.183, 14.123], [0.722, 0.964, 12.138], [5.751, 3.744, 13.213], [4.183, 6.131, 10.745], [3.056, 7.61, 12.561], [5.011, 2.874, 6.373], [5.503, 6.865, 6.073], [4.252, 7.87, 6.081], [7.678, 6.997, 10.659], [5.297, 8.299, 11.494], [1.422, 1.685, 10.825], [9.069, 6.907, 8.387], [4.816, 9.271, 5.365], [9.769, 8.51, 10.516], [2.059, 4.792, 11.467], [10.084, 3.445, 13.412], [2.5, 8.381, 8.429], [2.096, 2.129, 6.765], [8.59, 2.023, 6.566], [3.847, 7.645, 11.177], [5.71, 4.23, 5.792], [5.738, 3.947, 9.057], [0.545, 4.664, 10.883], [2.121, 4.697, 16.697], [9.271, 9.384, 11.826], [9.975, 3.726, 11.746], [1.685, 7.072, 7.894], [0.053, 6.23, 6.155], [9.991, 10.393, 6.282], [1.025, 9.971, 6.508], [8.724, 3.286, 14.265], [6.66, 10.376, 8.744], [6.28, 5.552, 6.58], [3.852, 8.416, 7.548], [5.303, 1.534, 5.491], [3.381, 3.003, 6.339], [5.571, 2.79, 7.918], [1.128, 8.597, 5.679], [0.304, 1.979, 13.356], [5.718, 0.02, 5.939], [2.946, 6.941, 5.588], [7.568, 10.452, 18.502], [7.642, 9.142, 16.612], [5.926, 9.11, 20.451], [1.67, 10.411, 12.804], [3.037, 5.581, 14.413], [5.924, 3.863, 20.452], [2.855, 2.419, 15.043], [7.677, 3.537, 22.263], [7.676, 8.788, 22.264], [4.174, 4.977, 20.746], [0.656, 5.143, 18.772], [7.397, 8.066, 14.976], [3.795, 3.977, 15.877], [9.425, 9.111, 20.447], [0.683, 1.095, 22.21], [7.675, 10.226, 20.737], [6.174, 6.55, 14.954], [5.922, 1.25, 18.085], [8.455, 3.667, 16.226], [9.428, 1.136, 20.256], [4.177, 1.095, 22.21], [2.422, 3.864, 20.453], [0.804, 7.018, 17.127], [5.984, 7.871, 17.316], [4.176, 10.225, 20.738], [4.298, -0.107, 18.521], [0.673, 3.535, 22.27], [9.723, 5.223, 16.323], [1.668, 7.649, 14.715], [5.925, 6.387, 20.261], [2.425, 7.641, 21.842], [7.783, 5.196, 18.622], [2.425, 2.388, 21.838], [4.347, 1.142, 15.057], [9.426, 2.39, 21.838], [0.436, 4.679, 13.911], [0.993, 5.798, 15.454], [0.671, 8.788, 22.264], [0.675, 4.975, 20.745], [9.572, 6.273, 18.094], [4.203, 5.143, 18.652], [2.428, 1.141, 20.25], [9.206, 10.382, 16.276], [2.374, 6.099, 18.227], [4.171, 3.535, 22.266], [5.992, 5.963, 17.995], [4.276, 9.027, 16.951], [9.428, 3.86, 20.451], [7.668, 1.098, 22.208], [5.836, 0.044, 16.335], [0.681, 6.347, 22.214], [0.674, 10.227, 20.737], [7.162, 5.34, 16.224], [2.43, 6.391, 20.258], [2.424, 9.115, 20.456], [9.425, 6.387, 20.26], [7.677, 6.347, 22.216], [3.193, 7.837, 17.914], [9.397, 0.999, 17.999], [5.924, 1.137, 20.252], [4.176, 8.784, 22.264], [5.926, 7.639, 21.842], [4.83, 5.669, 16.311], [0.588, 0.154, 18.513], [9.426, 7.643, 21.84], [6.484, 2.57, 12.407], [4.462, 2.417, 17.164], [5.923, 2.39, 21.836], [7.677, 4.977, 20.743], [4.176, 6.344, 22.22], [4.589, 0.528, 13.267], [7.395, 2.415, 17.441], [4.29, 3.849, 12.366], [8.674, 7.936, 17.702], [2.417, 1.31, 17.976], [6.244, 5.274, 13.41], [4.402, 7.848, 14.891], [8.118, 2.258, 10.913], [0.69, 9.814, 14.873], [4.688, 1.394, 11.339], [9.983, 2.588, 17.027]]}, "run_times": ["melt and quench of 2 cells with the learned potential PET-MAD, 64 runs (153 atoms): 2,078 to 5,791 s each on 4 vCPUs (AMD EPYC, Intel Xeon).", "r²SCAN relaxation, 127 runs (153 atoms): 92 to 796 s each on 16 vCPUs (AMD EPYC, Intel Xeon).", "HSE06 single point, 4 runs (153 atoms): 467 to 1,190 s each on 16 vCPUs (AMD EPYC, Intel Xeon)."]}